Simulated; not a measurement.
{"subject": "Diffusion of one Pd adatom on monolayer 1T-PtSe₂", "series": ["Adatoms on monolayer 1T-PtSe₂, in which the adatom changes", "Pd adatoms on free-standing monolayers, in which the monolayer changes"], "substrate": "The cell has Pt₁₆Se₃₂ and one adatom, in 14.74 × 14.74 Å at 60°, and is 18.2 Å high. The sheet is free-standing, with no atom held, and its unstrained r²SCAN+rVV10 lattice constant is 3.684 Å. The clean slab was relaxed in each semilocal method, also from one random shake, which found nothing lower by over 0.02 eV.", "method": {"r²SCAN+rVV10": "Plane-wave PAW in the DFT code, with a cutoff of 570 eV (the middle of a smooth one), 2 × 2 k-points centred on Γ, Gaussian smearing of 0.01 eV extrapolated to zero, and a dipole correction. Spin is collinear, with a free moment. Each site and saddle is converged to 0.03 eV/Å on DFT's own forces, and each saddle's DFT curvature along its path is negative or nearly zero, unless a doubt says otherwise. Forces had an SCF tolerance of 1e-6 eV an atom, which is looser than the default. Each energy had the default, and the program's search for lower electronic states.", "rev-vdW-DF2": "Converged in the same way at its own lattice constant (+0.9%), with a cutoff of 420 eV. Its points began at r²SCAN+rVV10's, and it had no search of its own for other sites or paths.", "PBEsol": "Converged in the same way at its own lattice constant (+0.4%), with a cutoff of 420 eV. Its points began at r²SCAN+rVV10's, and it had no search of its own for other sites or paths.", "HSE06+D3(BJ)": "Single points on r²SCAN+rVV10's structures, at 420 eV, with the search for lower electronic states. D3 has its published weights, under which its coefficients can jump along a path, so the barriers are HSE06's without it. Only each route's highest saddle was repeated.", "search": "The learned potential PET-MAD-S v1.6.0, corrected to this case's 18 r²SCAN+rVV10 points, proposed the structures. From 8 unlike places it found 2 sites and traced 2 paths between sites. Exchange with the surface's atoms isn't covered. Every energy here is DFT's, but which sites a saddle joins, and the stability of each point in other directions, rest on that corrected potential.", "left_out": "The energies have no zero-point or thermal part, and no spin–orbit coupling. The cell is neutral, and the surface has no defects but those named."}, "known_errors": ["Against 87 measured barriers on flat faces, mostly of metals, r²SCAN+rVV10's median error is 26% (0.08 eV), more often too high than too low, which misses our mark of 20%. Between cases that share an adatom or a substrate and differ by over 0.1 eV, it has the right order in 169 of 186 pairs, with a mean error of 47% of the mean difference. The measurements have errors too, and those of different laboratories sometimes differ severalfold. Only 9 of them aren't on metals (Ge(001), Si(001), TiO2(110), graphene), and there the median error is 31% (0.09 eV), or 26% in PBEsol.", "Against 26 measured adsorption energies of metal atoms, nearly all on metals, r²SCAN+rVV10's median error is 26% (0.53 eV; always guessing the measured median gives 15%), and it binds too strongly in 21. That misses our mark of 10%.", "A harder search from other starts, begun on another potential, was made for 10 random cases of this sort. It changed 1 of 8 barriers by over 0.03 eV (+0.03 eV), and 1 more had a value in only one of the searches. Rearranged structures are only met by chance, and it met one over 0.1 eV below the usual search's lowest in none of those cases. In one its lowest site was 0.4 eV (15%) higher.", "In 5 random cases on sheets, a wider cell changed barriers by a mean of 0.01 eV (2% of their mean size) and at most 0.02 eV, and adsorption energies by a mean of 0.03 eV (1% of their mean size) and at most 0.08 eV. In 1 case the larger cell gave no barrier."], "meanings": "An adsorption energy is from the clean slab and the free atom, and is negative where the atom binds. A barrier for hopping is the highest saddle on the lowest route that was found from the adatom's lowest site to a copy of it, less that site's energy. A structure counts as rearranged, and not as a site, if an atom of the slab has left its place, or if the adatom lies over 2 Å below where it would touch the slab from above (by covalent radii).", "energies_eV": {"barrier for hopping, in the easiest direction": {"r²SCAN+rVV10": 0.194, "rev-vdW-DF2": 0.188, "PBEsol": 0.255, "HSE06": 0.141}, "adsorption energy": {"r²SCAN+rVV10": -2.713, "rev-vdW-DF2": -2.457, "PBEsol": -2.842, "HSE06+D3(BJ)": -2.311}}, "agreement_between_methods": ["The barrier for hopping spans 0.114 eV among these 4 methods, or 59% of their mean size.", "The adsorption energy spans 0.531 eV among these 4 methods, or 21% of their mean size.", "They agree on the sign of each energy that more than one of them gives."], "rates_per_second": {"about": "At 25, 100, 250 and 400 °C, for crossing one copy of that saddle from the site that its barrier counts from, by transition-state theory with no tunnelling or recrossing. Every method takes r²SCAN+rVV10's prefactors, which treat the adatom alone, on a held slab, as a quantum harmonic oscillator. The prefactors haven't been checked against measurements, and an error of 0.1 eV in a barrier changes a rate 49-fold at 25 °C and 5.6-fold at 400 °C.", "hopping, in the easiest direction": {"prefactor": "1.6e12, 1.6e12, 1.6e12, 1.6e12 (from vibrations of 2.2, 2.2 and 4.0 THz at the site, and 3.2 and 3.8 THz across the saddle)", "note": "The barrier is under 3 kT from 400 °C in HSE06. The motion is then no longer by separate hops, and the rate is only a scale.", "r²SCAN+rVV10": "8.3e8, 3.8e9, 2.1e10, 5.5e10", "rev-vdW-DF2": "1.0e9, 4.5e9, 2.4e10, 6.1e10", "PBEsol": "7.7e7, 5.7e8, 5.5e9, 1.9e10", "HSE06": "6.5e9, 2.0e10, 6.9e10, 1.4e11", "fastest_over_slowest": "85, 35, 13, 7.1"}}, "routes_in_r²SCAN+rVV10": {"barrier for hopping, in the easiest direction": "Routes of this height span the whole plane. On the corrected potential one of them has 2 moves, of 2.1 and 2.1 Å, and advances by (1.8, -3.2) Å."}, "sites_and_saddles_in_r²SCAN+rVV10": {"lowest site": {"place": "the site above Pt", "nearest_neighbours_A": "3 Se at 2.52, 1 Pt at 2.84", "height_over_the_clean_slab's_outermost_atom_A": 1.39, "most_displaced_atom_of_the_slab": "Pt, by 0.12 Å", "adatom's_Bader_charge_e": 0.13, "adatom's_Hirshfeld_moment_muB": 0.0, "highest_filled_and_lowest_empty_level_at_the_sampled_k_points_from_the_vacuum_eV": {"r²SCAN+rVV10": [-5.38, -4.49], "HSE06+D3(BJ)": [-5.6, -4.29]}, "atoms_around_the_adatom_A": "Pd 0.00 0.00 0.00; Se 0.00 -2.10 -1.39; Se 1.82 1.05 -1.39; Se -1.82 1.05 -1.39; Pt 0.00 0.00 -2.84; Se -3.69 -2.13 -1.39; Se 3.69 -2.13 -1.38; Se 0.00 4.26 -1.39"}, "saddle of the hop": {"energy_over_the_lowest_site_eV": 0.194, "place": "0.7 Å from the site above a chalcogen of the lower plane", "nearest_neighbours_A": "2 Se at 2.43", "height_over_the_clean_slab's_outermost_atom_A": 1.59, "most_displaced_atom_of_the_slab": "Se, by 0.06 Å", "adatom's_Bader_charge_e": 0.1, "adatom's_Hirshfeld_moment_muB": 0.0, "highest_filled_and_lowest_empty_level_at_the_sampled_k_points_from_the_vacuum_eV": {"r²SCAN+rVV10": [-5.23, -4.56], "HSE06+D3(BJ)": [-5.42, -4.39]}, "adatom's_rough_share_of_the_motion_along_the_path": 0.95, "atoms_around_the_adatom_A": "Pd 0.00 0.00 0.00; Se 0.62 1.73 -1.59; Se -1.19 -1.40 -1.59; Se 2.41 -1.39 -1.59; Pt -1.24 0.72 -2.95; Pt 2.45 0.71 -2.94; Pt 0.61 -2.48 -2.94; Se -3.08 1.78 -1.60"}, "other site 1": {"energy_over_the_lowest_site_eV": 0.122, "place": "the site above a chalcogen of the lower plane", "nearest_neighbours_A": "3 Se at 2.54", "height_over_the_clean_slab's_outermost_atom_A": 1.5, "most_displaced_atom_of_the_slab": "Se, by 0.07 Å", "adatom's_Bader_charge_e": 0.12, "adatom's_Hirshfeld_moment_muB": 0.0, "highest_filled_and_lowest_empty_level_at_the_sampled_k_points_from_the_vacuum_eV": {"r²SCAN+rVV10": [-5.3, -4.63]}, "atoms_around_the_adatom_A": "Pd 0.00 0.00 0.00; Se -1.78 -1.03 -1.49; Se 0.00 2.06 -1.49; Se 1.78 -1.03 -1.49; Pt -1.84 1.07 -2.85; Pt 0.00 -2.13 -2.85; Pt 1.85 1.07 -2.85; Se 0.00 0.00 -4.19"}}, "clean_surface": {"band_edges_on_a_Γ_centred_3x3_mesh_from_the_vacuum_eV": {"r²SCAN+rVV10": [-5.95, -4.36], "HSE06+D3(BJ)": [-6.08, -4.12]}, "the_same_at_the_k_points_of_the_adatom's_runs,_which_can_miss_the_edges": {"r²SCAN+rVV10": [-5.95, -4.35], "HSE06+D3(BJ)": [-6.08, -4.12]}}, "free_atom": {"moment_muB": {"r²SCAN+rVV10": 0.0, "rev-vdW-DF2": 0.0, "PBEsol": 0.0, "HSE06+D3(BJ)": 0.0}}, "run_times": ["r²SCAN+rVV10 scan of a sheet's lattice constant in the DFT code (3 atoms): 21 s on 8 vCPUs (AMD EPYC).", "r²SCAN+rVV10 relaxation of a clean slab (48 atoms): 189 s on 16 vCPUs (AMD EPYC).", "search for sites and paths on the learned potential PET-MAD-S v1.6.0 (49 atoms): 36 s on 8 vCPUs (Intel Xeon).", "r²SCAN+rVV10 single points that steer the search in the DFT code, 5 runs (49 atoms): 16 to 35 s each on one H100.", "search for sites and paths on the learned potential PET-MAD-S v1.6.0, corrected to the DFT points so far, 2 runs (49 atoms): 94 to 112 s each on 8 vCPUs (AMD EPYC, Intel Xeon).", "r²SCAN+rVV10 points that settle a minimum, and its search for lower states, in the DFT code, 2 runs (49 atoms): 43 to 60 s each on one H100.", "r²SCAN+rVV10 points that settle a saddle, and its search for lower states, in the DFT code (49 atoms): 52 s on one H100.", "r²SCAN+rVV10 single point of a clean slab, with the search for lower states, in the DFT code (48 atoms): 529 s on 16 vCPUs (Intel Xeon).", "r²SCAN+rVV10 states of a free atom in the DFT code (1 atoms): 141 s on 8 vCPUs (AMD EPYC).", "r²SCAN+rVV10 single point of a clean slab, for its band edges, in the DFT code (48 atoms): 19 s on 32 vCPUs (Intel Xeon).", "r²SCAN+rVV10 single points for the adatom's vibrations in the DFT code, 2 runs (49 atoms): 20 to 26 s each on one H100.", "rev-vdW-DF2 scan of a sheet's lattice constant in the DFT code (3 atoms): 20 s on 8 vCPUs (AMD EPYC).", "rev-vdW-DF2 relaxation of a clean slab, 2 runs (48 atoms): 35 to 145 s each on 16 vCPUs (Intel Xeon, Intel Xeon Platinum 8488C).", "rev-vdW-DF2 single point of a clean slab, with the search for lower states, in the DFT code (48 atoms): 95 s on 16 vCPUs (Intel Xeon).", "rev-vdW-DF2 states of a free atom in the DFT code (1 atoms): 28 s on 8 vCPUs (AMD EPYC).", "rev-vdW-DF2 points that settle a minimum, and its search for lower states, in the DFT code, 2 runs (49 atoms): 28 to 32 s each on one H100.", "rev-vdW-DF2 points that settle a saddle, and its search for lower states, in the DFT code (49 atoms): 37 s on one H100.", "PBEsol scan of a sheet's lattice constant in the DFT code (3 atoms): 13 s on 8 vCPUs (AMD EPYC).", "PBEsol relaxation of a clean slab, 2 runs (48 atoms): 21 to 378 s each on 16 vCPUs (AMD EPYC, Intel Xeon).", "PBEsol single point of a clean slab, with the search for lower states, in the DFT code (48 atoms): 104 s on 16 vCPUs (Intel Xeon).", "PBEsol states of a free atom in the DFT code (1 atoms): 14 s on 8 vCPUs (AMD EPYC).", "PBEsol points that settle a minimum, and its search for lower states, in the DFT code, 2 runs (49 atoms): 26 to 33 s each on one H100.", "PBEsol points that settle a saddle, and its search for lower states, in the DFT code (49 atoms): 34 s on one H100.", "HSE06+D3(BJ) single point of a clean slab, with the search for lower states, in the DFT code (48 atoms): 36 s on one H100.", "HSE06+D3(BJ) states of a free atom in the DFT code (1 atoms): 29 s on 8 vCPUs (AMD EPYC).", "HSE06+D3(BJ) single point of a clean slab, for its band edges, in the DFT code (48 atoms): 9 s on one H100.", "HSE06+D3(BJ) single points, with the search for lower states, in the DFT code (49 atoms): 58 s on one H100."]}